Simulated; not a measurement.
{"formula": "Zn3P2", "space_group": "P4_2/nmc", "property": "sound speeds, the Debye temperature, and rough estimates of the thermal conductivity", "method": {"name": "Christoffel's equation for sound, starting from the crystal as relaxed in revPBE+D3", "program": "dft", "in_general": "The elastic constants, from strained cells in the ground state's own method, give the speeds and the Debye temperature. Cahill's model gives the conductivity of a glass, and Slack's formula a rough one for the crystal, with no scattering calculated and the anharmonicity guessed from Poisson's ratio. In our test on 51 measured crystals, with r²SCAN's elastic constants, Slack's was typically off by a factor of 2.6, either way. The ground state's own program gives the stresses. Our own scripts fit the elastic constants to them, and apply the published formulas."}, "caution": "Some of these results are doubtful; see the notes after them.", "structure": {"origin_choice": 2, "cell": {"a": 7.934, "c": 11.181}, "sites": [["Zn", "8g", 0.25, 0.0288, 0.1336], ["Zn", "8g", 0.25, 0.5035, 0.3949], ["Zn", "8g", 0.25, 0.528, 0.8588], ["P", "4c", 0.75, 0.25, 0.0039], ["P", "4d", 0.25, 0.25, 0.4961], ["P", "8f", 0.0027, 0.9973, 0.25]], "relaxed_in": "revPBE+D3", "starting_structure": "a measured one from the Crystallography Open Database"}, "values": {"longitudinal_sound_speed_of_a_polycrystal_in_km/s": null, "shear_sound_speed_of_a_polycrystal_in_km/s": null, "Debye_mean_of_the_sound_speeds_in_km/s": null, "highest_sound_speed_in_any_direction_in_km/s": null, "lowest_sound_speed_in_any_direction_in_km/s": null, "acoustic_impedance_of_a_polycrystal_in_MRayl": null, "Debye_temperature_from_the_elastic_constants_in_K": null, "least_lattice_thermal_conductivity_at_300_K_by_Cahill's_model_in_W/(m_K)": null, "lattice_thermal_conductivity_at_300_K_by_Slack's_formula_in_W/(m_K)": null}, "notes_on_the_results": {"notes": ["Sound, from the elastic constants by the DFT code's revPBE+D3: there are no speeds to give.", "Stiffness: a strain of about 1% moves atoms by up to 0.25 Å, too far for the stresses to be taken as linear in it, so there are no reliable elastic constants. The crystal is very soft along that motion, or unstable. Atoms of the site P1 move furthest, one of them roughly along a, under the strain ε₂ = −1%, ε₅ = +1.5% (x along a and y in the plane of a and b).", "A linear fit to the stresses all the same gives, in GPa, C₁₁ = 137, C₁₂ = 34.5, C₁₃ = 57.6, C₃₃ = 111, C₄₄ = 36.7, C₆₆ = 27.3 (atoms relaxed under strains of about 1%, x along a and y in the plane of a and b). Hill's mean of those gives a bulk modulus of 76.0 GPa and a shear modulus of 34.8 GPa. These numbers may be far off, and don't count as results."]}, "run_times": {"this_calculation": ["revPBE+D3 relaxation in a fixed cell for the elastic constants, 4 runs (40 atoms, 486 k-points): from 5.2 min (5 steps) to 20 min (15 steps) on 16 vCPUs, summing to 47 min."]}}